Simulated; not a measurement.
{"formula": "MgZrO3", "space_group": "R3c", "property": "Bader charges", "method": {"name": "r²SCAN, with Bader's analysis of the density", "program": "our DFT code", "known_error": "In our tests on over 100 crystals, our DFT code's and VASP's mean charges of an element differed by 0.01 e in the median, and by about 0.3 e at most, in perchlorates, where our DFT code's match a calculation with all the electrons."}, "notes": ["A Bader charge is not an oxidation state: in a salt it's usually smaller, and in an alloy it also counts how the atoms share the space.", "Our own script averages the atoms' charges, and gives any maximum of the density on a bond between two like atoms of a non-metal or metalloid to those atoms.", "The remaining notes are on the crystal's structure and ground state.", "The gap in r²SCAN is typically 20 to 30% too narrow, by our tests."], "caution": "The crystal's structure or ground state is in some doubt; see the notes after the results.", "values": {"mean_charges_e": {"Mg": 1.76, "Zr": 2.66, "O": -1.47}, "mean_basin_volumes_Å3": {"Mg": 4.7, "Zr": 10.2, "O": 14.2}}, "structure": {"cell": {"a": 5.288, "c": 14.237}, "sites": [["Mg", "6a", 0, 0, 0], ["Zr", "6a", 0, 0, 0.2119], ["O", "18b", 0.0326, 0.3642, 0.2724]], "relaxed_in": "r²SCAN", "starting_structure": "a calculated one from the Alexandria database"}, "ground_state": {"method": "r²SCAN", "program": "our DFT code", "energy_above_hull_meV_per_atom": 48, "magnetic_order": "none"}, "notes_on_the_results": {"notes": ["The remaining notes are on the crystal's structure and ground state.", "Learned potentials relaxed some other structures of this formula and put them higher, and DFT didn't calculate them, so one may still be lower."]}, "run_times": {"this_property": ["Our DFT code, r²SCAN single point with Bader charges (10 atoms, 7×7×7 k-mesh): 8 s on 4 vCPUs (AMD EPYC)."]}}